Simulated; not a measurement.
{"formula": "BaAgAuGa2", "space_group": "Imm2", "property": "Mössbauer parameters", "of": {"nucleus": "197Au"}, "method": {"name": "r²SCAN", "program": "dft", "known_error": "Those of linear gold(I) were 11 to 38% too small, and those of square-planar gold(III) up to 1.9 mm/s off, most of all where the measured one is near zero."}, "notes": ["Spin–orbit coupling is left out, which can move the gradients at and beside Au. In our tests it moved some heavy elements' by next to nothing, and Bi's in Bi₂Se₃ by over half.", "The line was fitted to shifts from −1.47 to +2.45 mm/s, so one outside that range may be further off."], "values": {"sites": {"Au": {"isomer_shift_mm_per_s": null, "quadrupole_splitting_mm_per_s": 2.28, "Vzz_1e21_V_per_m2": 21.2, "asymmetry": 0.27, "Vzz_axis": "along b"}}}, "structure": {"cell": {"a": 4.65, "b": 4.634, "c": 10.77}, "sites": [["Ba", "2a", 0, 0, 0], ["Ag", "2b", 0, 0.5, 0.2404], ["Au", "2a", 0, 0, 0.3863], ["Ga", "2a", 0, 0, 0.6294], ["Ga", "2b", 0, 0.5, 0.7544]], "relaxed_in": "r²SCAN", "starting_structure": "a calculated one from the Alexandria database"}, "ground_state": {"method": "r²SCAN", "program": "dft", "energy_above_hull_meV_per_atom": 29, "magnetic_order": "none"}, "notes_on_the_results": {"notes": ["The parameters are for atoms at rest. Velocities are for the γ ray of 77.3 keV. The splitting has the sign of eQVzz, for the ground level's tabulated quadrupole moment Q of +547 mb (Stone, IAEA, INDC(NDS)-0833, 2021).", "At Au the isomer shift comes out as +4.45 mm/s.", "By Löwdin's projections in the DFT code, Au's d orbitals hold 9.65 electrons, and dxy + dx²−y² − (dxz + dyz)/2 − dz² is −0.05, with z along the axis of Vzz. These counts move charge from anions to cations, so they compare only between sites with like neighbours, and to about 0.03 electron. A positive imbalance makes Vzz more positive, but uneven p orbitals, which aren't counted, often outweigh it.", "The isomer shift is against a source in Pt, from the density at the nucleus by a straight line that is fitted to the measured shifts of 12 sites. It misses those by nearly a fifth of their range, so the shift isn't given as a value."]}, "run_times": {"this_property": ["r²SCAN single point with electric field gradients (5 atoms, 3,888 k-points): 64 s on 4 vCPUs (Intel Xeon).", "r²SCAN single point with electric field gradients on a coarser k-mesh as a check (5 atoms, 1,600 k-points): 32 s on 4 vCPUs (Intel Xeon).", "r²SCAN single point (5 atoms, 864 k-points): 55 s on 4 vCPUs (AMD EPYC).", "Together these used 10 vCPU-minutes."]}}